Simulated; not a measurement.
{"formula": "TiRh5Zn2", "space_group": "I4/mmm", "property": "Bader charges", "method": {"name": "r²SCAN, with Bader's analysis of the density", "program": "our DFT code", "known_error": "In our tests on over 100 crystals, our DFT code's and VASP's mean charges of an element differed by 0.01 e in the median, and by about 0.3 e at most, in perchlorates, where our DFT code's match a calculation with all the electrons."}, "notes": ["Sites are numbered by element in the order of the structure's list, and are given only where an element's atoms differ by 0.05 e or more.", "A Bader charge is not an oxidation state: in a salt it's usually smaller, and in an alloy it also counts how the atoms share the space.", "Our own script averages the atoms' charges, and gives any maximum of the density on a bond between two like atoms of a non-metal or metalloid to those atoms.", "Electrons between the atoms, as in an electride, count as an atom's unless the density has a maximum there."], "structure": {"cell": {"a": 3.95, "c": 14.017}, "sites": [["Ti", "2a", 0, 0, 0], ["Rh", "2b", 0, 0, 0.5], ["Rh", "8g", 0, 0.5, 0.1279], ["Zn", "4e", 0, 0, 0.2495]], "relaxed_in": "r²SCAN", "starting_structure": "a calculated one from the Alexandria database"}, "values": {"mean_charges_e": {"Ti": 1.58, "Rh": -0.47, "Zn": 0.39}, "charges_of_unlike_sites_e": {"Rh1": -0.35, "Rh2": -0.5}, "mean_basin_volumes_Å3": {"Ti": 8.9, "Rh": 15.8, "Zn": 10.8}}, "ground_state": {"method": "r²SCAN", "program": "our DFT code", "energy_above_hull_meV_per_atom": 39, "magnetic_order": "none"}, "run_times": {"this_property": ["Our DFT code, r²SCAN single point with Bader charges (8 atoms, 800 k-points): 26 s on 4 vCPUs (AMD EPYC)."]}}